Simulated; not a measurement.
{"formula": "Ag2Bi2SeS3", "space_group": "Imm2", "property": "band gap under pressure", "method": {"name": "r²SCAN, from cells of slightly less and more volume with the shape and atoms relaxed, at 0 K", "program": "dft", "known_error": "In our tests of r²SCAN on nine mostly stiff crystals without moments, the gap's dE/d ln V was on average 1.0 eV from the measured one and its dE/dP 7 meV per GPa, though a soft crystal's error per GPa can be many times that."}, "notes": ["The values leave out spin–orbit coupling.", "The remaining notes are on the crystal's structure and ground state.", "r²SCAN puts Cu's and Ag's filled d levels too high, so such a compound's gap is typically 0.6 to 1.1 eV too narrow, and can close.", "With spin–orbit coupling a gap in r²SCAN is usually too narrow, so it needn't be nearer the real one than the gap without."], "caution": "Some of these results are doubtful; see the notes after them.", "structure": {"cell": {"a": 5.582, "b": 5.706, "c": 11.679}, "sites": [["Ag", "2a", 0, 0, 0], ["Ag", "2b", 0, 0.5, 0.2339], ["Bi", "2a", 0, 0, 0.4938], ["Bi", "2b", 0, 0.5, 0.7462], ["Se", "2a", 0, 0, 0.7532], ["S", "2a", 0, 0, 0.2587], ["S", "2b", 0, 0.5, 0.5105], ["S", "2b", 0, 0.5, 0.9956]], "relaxed_in": "r²SCAN", "starting_structure": "a calculated one from the Materials Project"}, "values": {"gap_slope_with_pressure_meV_per_GPa": null, "gap_slope_with_log_volume_eV": null, "least_direct_gap_slope_with_log_volume_eV": null, "hydrostatic_bulk_modulus_GPa": null}, "ground_state": {"method": "r²SCAN", "program": "dft", "energy_above_hull_meV_per_atom": 49, "band_gap_eV": 0.32, "band_gap_with_spin_orbit_eV": 0.0, "magnetic_order": "none"}, "notes_on_the_results": {"notes": ["Under pressure the structure rearranges, with atoms moving by up to 0.09 Å, so the numbers that follow may be far off, and don't count as results. With 1% less and more volume (steps of 0.01 in ln V), and the shape and atoms relaxed, the pressure changes by +0.35 and −0.25 GPa, which is a bulk modulus of 30.0 GPa. Each 1% of volume changes a by −0.03%, b by 0.05% and c by 0.98%. The r²SCAN gap changes by −68 meV when squeezed and by +71 meV when stretched, so dE/d ln V is 6.99 eV and dE/dP is −232.8 meV per GPa. The least direct gap changes by −79 meV when squeezed and by +78 meV when stretched, so its dE/d ln V is 7.86 eV and its dE/dP is −262.0 meV per GPa.", "Its elastic constants didn't settle whether the structure is mechanically stable, and these results are for it with its symmetry kept.", "The remaining notes are on the crystal's structure and ground state.", "Spin–orbit coupling takes the ground state's density of states at the Fermi level from 0.00 to 0.03 per eV per atom."]}, "run_times": {"this_property": ["r²SCAN relaxation in a fixed cell, 8 runs (8 atoms, 200 k-points): from 7 s (1 step) to 22 s (7 steps) on 16 vCPUs (AMD EPYC), summing to 1.9 min.", "r²SCAN single point with band energies, 3 runs (8 atoms, 128 k-points, bands at 40 k-points): 14 to 18 s each on 4 vCPUs (AMD EPYC), summing to 49 s.", "Together these used 34 vCPU-minutes."]}}